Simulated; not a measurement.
{"formula": "CdF2", "space_group": "Fm-3m", "property": "sound speeds, the Debye temperature, and rough estimates of the thermal conductivity", "method": {"name": "Christoffel's equation for sound, starting from the crystal as relaxed in rVV10", "program": "VASP 6.6.1", "run_in": "rVV10", "by_quantity": ["Debye temperature, longitudinal speed of sound, transverse speed of sound: rVV10, from the elastic constants"], "in_general": "The elastic constants, from strained cells in the ground state's own method, give the speeds and the Debye temperature. Cahill's model gives the conductivity of a glass, and Slack's formula a rough one for the crystal, with no scattering calculated and the anharmonicity guessed from Poisson's ratio. In our test on 51 measured crystals, with r²SCAN's elastic constants, Slack's was typically off by a factor of 2.6, either way. The ground state's own program gives the stresses. Our own scripts fit the elastic constants to them, and apply the published formulas."}, "values": {"longitudinal_sound_speed_of_a_polycrystal_in_km/s": 4.82, "shear_sound_speed_of_a_polycrystal_in_km/s": 2.19, "Debye_mean_of_the_sound_speeds_in_km/s": 2.42, "highest_sound_speed_in_any_direction_in_km/s": 5.3, "lowest_sound_speed_in_any_direction_in_km/s": 1.8, "acoustic_impedance_of_a_polycrystal_in_MRayl": 29.6, "Debye_temperature_from_the_elastic_constants_in_K": 302, "least_lattice_thermal_conductivity_at_300_K_by_Cahill's_model_in_W/(m_K)": 0.82, "lattice_thermal_conductivity_at_300_K_by_Slack's_formula_in_W/(m_K)": 2.9}, "structure": {"cell": {"a": 5.459}, "sites": [["Cd", "4a", 0, 0, 0], ["F", "8c", 0.25, 0.25, 0.25]], "relaxed_in": "rVV10", "starting_structure": "a measured one from the Crystallography Open Database"}, "notes_on_the_results": {"notes": ["Sound, from the elastic constants by VASP's rVV10: in a polycrystal 4.82 km/s lengthwise and 2.19 in shear, from a bulk modulus of 104 GPa, a shear modulus of 29.4 GPa and a density of 6.14 g/cm³. Its acoustic impedance is 29.6 MRayl.", "The three waves' speeds in km/s are 5.30, 1.80 and 1.80 along a. Over all directions they range from 1.80 to 5.30.", "Debye temperature: 302 K, from a mean speed of 2.42 km/s, which is over the single crystal's directions and weights the slowest waves most.", "Cahill's model gives 0.82 W/(m K) at 300 K for the conductivity that its lattice would have as a glass, which is roughly the least that it could have.", "Slack's formula gives 2.9 W/(m K) at 300 K, for 3 atoms in the primitive cell and a Grüneisen parameter of 2.31, which is only guessed from Poisson's ratio, 0.37. No scattering of phonons was calculated."]}, "run_times": {"this_calculation": ["The learned potential PET-OMat, finite-difference Hessian to precondition DFT's relaxation, 2 runs (3 atoms): 9 to 11 s each on 4 vCPUs (AMD EPYC).", "VASP, rVV10 relaxation in a fixed cell for the elastic constants, 2 runs (3 atoms, 432 k-points, 2 steps): 28 to 48 s each on 16 vCPUs (AMD EPYC).", "Together these used 22 vCPU-minutes."]}}